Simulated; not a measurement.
{"formula": "CaPtZn2", "space_group": "Pnma", "property": "orbital make-up of the electronic states", "method": {"name": "r²SCAN, with Löwdin's projections of the states", "program": "our DFT code", "known_error": "In our tests on 61 crystals, our DFT code and VASP agreed within 0.05 eV on a centre and 1 point on a share nine times in ten, but another choice of orbitals often changes a share by 10 to 60% of itself, and typically moves a centre by 0.1 eV, or by 0.3 for an early metal's d and 0.7 for a metal's p."}, "notes": ["Our DFT code projects the states on free atoms' orbitals, made orthogonal by Löwdin's method, and our own script averages over energy, so counts and shares are approximate.", "A shell's centre is the mean energy of the middle 80% of its filled states, over all its element's atoms, and its marks are the means around their 10% and 90% points. Its count includes its share of the bonds, so a formally empty shell has one too.", "In our tests against measurement (in arXiv:1505.05245 and arXiv:2007.11150), r²SCAN put the d states of Zn and Cd 1.6 to 3.2 eV too high.", "Energies are from the Fermi level, and states are counted down to −12 eV, or −17 for Zn 3d. A shell may have gaps between its marks, so its centre is a mean and needn't be a level. Weight in a distant band can pull a mark far out, and the centre too.", "Densities of states are of both spins, and are converged to about 5%, except beside narrow peaks and in dips. Those at the Fermi level are averaged over about 0.1 eV, so beside a steep edge they take in its tail.", "The empty d shell of Ca is projected on for the shares, and not for the counts.", "The d shell of Ca is wide enough to take in part of the neighbours' states, so its weight at the Fermi level can be too high.", "These states are calculated without spin–orbit coupling, which would split Pt 5d."], "caution": "Some of these results are doubtful; see the notes after them.", "values": {"filled_shells": {"Pt 5d": {"electrons_per_atom": 9.4, "centre_eV": -3.47, "lower_mark_eV": -5.3, "upper_mark_eV": -2.4}, "Zn 3d": {"electrons_per_atom": 10.0, "centre_eV": -7.38, "lower_mark_eV": -7.7, "upper_mark_eV": -7.0}}, "states_at_the_fermi_level_per_eV_per_atom": 0.44, "mean_states_per_eV_per_atom_in_ranges_from_the_fermi_level": {"−1.5 to 0 eV": 0.33, "−0.3 to 0 eV": 0.41, "0 to 0.3 eV": 0.41, "0 to 1.5 eV": 0.38}, "shares_at_the_fermi_level_percent": {"Ca 3d": 25, "Pt 5d": 10, "Zn 3d": 1, "the rest": 64}, "states_at_the_fermi_level_per_eV_per_atom_of_its_element": {"Ca 3d": 0.44, "Pt 5d": 0.17, "Zn 3d": 0.009}}, "structure": {"cell": {"a": 7.63, "b": 7.034, "c": 5.669}, "sites": [["Ca", "4c", 0.0392, 0.25, 0.1094], ["Pt", "4c", 0.3667, 0.25, 0.8527], ["Zn", "8d", 0.158, 0.0575, 0.5894]], "relaxed_in": "r²SCAN", "starting_structure": "a calculated one from the Open Quantum Materials Database"}, "ground_state": {"method": "r²SCAN", "program": "our DFT code", "energy_above_hull_meV_per_atom": 2, "magnetic_order": "none"}, "notes_on_the_results": {"notes": ["Within 1.5 eV of the Fermi level the density of states, per eV and atom and averaged over about 0.1 eV, is highest (0.50) at the upper end of that range. Within 1.5 eV of the Fermi level it is lowest (0.25) at −1.35 eV.", "The rest of the states lies in shells that aren't named, such as most elements' outer s, or in no orbital, as between the atoms. At the Fermi level it is so large that the named shells are a poor description. Most metals' empty p shells aren't projected on, so their neighbours' counts and shares take in part of that weight."]}, "run_times": {"this_property": ["Our DFT code, r²SCAN single point with density of states, 2 runs (16 atoms, 150 k-points, 1,080-point k-mesh for the density of states): 32 to 51 s each on 16 vCPUs (AMD EPYC).", "Of these, the runs added for the analysis of the shells (methods run: r²SCAN) used 8.5 vCPU-minutes.", "Of these, the runs added for the analysis of the Fermi level (methods run: r²SCAN) used 14 vCPU-minutes.", "A calculation may also rest on runs that weren't added for it."]}}